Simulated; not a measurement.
{"formula": "CuNi2(PO4)2", "space_group": "P-1", "property": "band gap and magnetic moments under pressure", "method": {"name": "r²SCAN+U (U = 2.4 eV on Ni), from cells of slightly less and more volume with the shape and atoms relaxed, at 0 K", "program": "dft", "known_error": "In our tests of r²SCAN on nine mostly stiff crystals without moments, the gap's dE/d ln V was on average 1.0 eV from the measured one and its dE/dP 7 meV per GPa, though a soft crystal's error per GPa can be many times that, and those tests say nothing of a magnet's slopes."}, "notes": ["The remaining notes are on the crystal's structure and ground state.", "r²SCAN binds monovalent Cu in oxides too weakly against divalent Cu and the metal, by about 0.1 eV for each Cu atom in our test against measurement. So it makes Cu₂O unstable against CuO and Cu, though the real one is stable.", "r²SCAN+U can choose the wrong magnetic order, or give one to a crystal that really has none."], "caution": "Some of these results are doubtful; see the notes after them.", "structure": {"cell": {"a": 4.76, "b": 5.305, "c": 6.377, "alpha": 72.22, "beta": 86.86, "gamma": 68.28}, "sites": [["Cu", "1a", 0, 0, 0], ["Ni", "2i", 0.2996, 0.2464, 0.3017], ["P", "2i", 0.3586, 0.3577, 0.7738], ["O", "2i", 0.1446, 0.6621, 0.6686], ["O", "2i", 0.2411, 0.2211, -0.0044], ["O", "2i", 0.3247, 0.6424, 0.1737], ["O", "2i", 0.3956, 0.1668, 0.6256]], "relaxed_in": "r²SCAN+U (U = 2.4 eV on Ni)", "starting_structure": "a calculated one from the Open Quantum Materials Database"}, "values": {"gap_slope_with_pressure_meV_per_GPa": 8.8, "gap_slope_with_log_volume_eV": -0.9, "least_direct_gap_slope_with_log_volume_eV": -1.31, "log_moment_slope_with_log_volume": 0.04, "hydrostatic_bulk_modulus_GPa": 102}, "ground_state": {"method": "r²SCAN+U", "program": "dft", "energy_above_hull_meV_per_atom": 13, "band_gap_eV": 1.89, "magnetic_order": "antiferromagnetic"}, "notes_on_the_results": {"notes": ["With 2% less and more volume (steps of 0.02 in ln V), and the shape and atoms relaxed, in the same magnetic order, the pressure changes by +2.11 and −1.98 GPa, which is a bulk modulus of 102 GPa. Each 1% of volume changes a by 0.36%, b by 0.37% and c by 0.24%, and the angles too.", "The r²SCAN+U gap changes by +18 meV when squeezed and by −18 meV when stretched, so dE/d ln V is −0.90 eV and dE/dP is 8.8 meV per GPa.", "The least direct gap changes by +25 meV when squeezed and by −27 meV when stretched, so its dE/d ln V is −1.31 eV and its dE/dP is 12.8 meV per GPa.", "The integral of the spin density's size, which is 0.37 μB per atom, changes by −0.08% when squeezed and by +0.08% when stretched, so d ln m/d ln V is 0.04.", "A slope of under 1 eV in the volume is within the method's error, so even its sign is unsure.", "The remaining notes are on the crystal's structure and ground state.", "The crystal lies 13 meV per atom above another structure of this formula, one from the Materials Project in space group P2_1/c.", "The crystal has moments on Cu, which has no U, and in our tests on such compounds the gap in r²SCAN+U was typically a third of HSE06's."]}, "run_times": {"this_property": ["r²SCAN+U relaxation in a fixed cell, 11 runs (26 atoms, 160 k-points, spin-polarised): from 45 s (2 steps) to 1.7 min (5 steps) on 16 vCPUs, summing to 15 min.", "r²SCAN+U single point with band energies, 3 runs (26 atoms, 160 k-points, spin-polarised): from 38 s to 53 s (both of those: bands at 56 k-points) on 16 vCPUs (AMD EPYC), summing to 2.3 min.", "Together these used 4.5 vCPU-hours."]}}